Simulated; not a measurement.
{"formula": "Ni5MnO4(BO3)2", "space_group": "Pmc2_1", "property": "band gap", "method": {"name": "HSE06, without phonons or spin–orbit coupling", "program": "dft", "known_error": "In our tests HSE06 and r²SCAN disagreed on which magnets are half-metals, as on Co₂MnSi and Co₂FeSi, and we have no test of one spin's gap against measurement."}, "notes": ["HSE06 exaggerates a metal's splitting of the spins, and can make a half-metal of one that really has no such gap, or no moments.", "The calculation keeps the crystal's symmetry, so it could miss a gap that needs orbitals or charges to order, or atoms to pair.", "The remaining notes are on the crystal's structure and ground state.", "r²SCAN+U can choose the wrong magnetic order, or give one to a crystal that really has none."], "caution": "The crystal's structure or ground state is in some doubt; see the notes after the results.", "structure": {"cell": {"a": 2.959, "b": 9.141, "c": 12.315}, "sites": [["Ni", "2a", 0, 0.2441, 0], ["Ni", "2a", 0, 0.2456, 0.2782], ["Ni", "2a", 0, 0.2477, 0.5613], ["Ni", "2b", 0.5, 0.0093, 0.1656], ["Ni", "2b", 0.5, 0.2451, 0.779], ["Mn", "2b", 0.5, 0.4911, 0.3946], ["B", "2b", 0.5, 0.0265, 0.419], ["B", "2b", 0.5, 0.4761, 0.1412], ["O", "2a", 0, 0.1349, 0.7013], ["O", "2a", 0, 0.141, 0.137], ["O", "2a", 0, 0.3621, 0.4228], ["O", "2a", 0, 0.3702, 0.8591], ["O", "2b", 0.5, 0.1016, 0.3224], ["O", "2b", 0.5, 0.1009, 0.5158], ["O", "2b", 0.5, 0.1255, 0.9198], ["O", "2b", 0.5, 0.3741, 0.6398], ["O", "2b", 0.5, 0.399, 0.0446], ["O", "2b", 0.5, 0.3991, 0.2375]], "relaxed_in": "r²SCAN+U (U = 2.4 eV on Ni and 1.7 eV on Mn)", "starting_structure": "a calculated one from the Materials Project"}, "values": {"band_gap_eV": 0.0, "gap_of_one_spin_eV": 3.76, "sizes_of_the_largest_moments_within_atomic_spheres_μB": {"Mn": 3.34, "Ni": 1.72, "O": 0.14}}, "ground_state": {"method": "r²SCAN+U", "program": "dft", "energy_above_hull_meV_per_atom": 3, "band_gap_eV": 0.0, "magnetic_order": "ferrimagnetic", "kind_of_order_is_decided_in_this_method": false}, "notes_on_the_results": {"notes": ["The bands touch, cross or nearly do, so any gap is under 0.05 eV.", "The band edges aren't followed once the gap has closed, so how far the bands overlap or have crossed is unknown.", "It is a half-metal in HSE06: the minority spin has a gap of 3.76 eV, with the Fermi level about 1.1 eV above the gap's lower edge.", "In r²SCAN+U it is a half-metal too.", "The remaining notes are on the crystal's structure and ground state.", "The magnetic order is undecided, since the lowest states are too close to rank with confidence.", "The ground state's Fermi level lies about 1.7 eV below a gap of about 0.7 eV, with 4 holes between them for every 36 atoms.", "The crystal comes out as a metal with its U, which suits insulators: a U favours moments, and an order of charges or orbitals that would open a gap can be missed."]}, "run_times": {"this_property": ["HSE06 single point with band energies, 2 runs (36 atoms, 81 k-points, bands at 16 k-points, spin-polarised): 2.7 to 3.9 min each on 32 vCPUs (AMD EPYC).", "PBEsol+U single point, 2 runs (36 atoms, 10 k-points, spin-polarised): 17 to 26 s each on 4 vCPUs (AMD EPYC).", "PBEsol+U search for the lowest filling of the orbitals (36 atoms, 10 k-points, spin-polarised, light settings): 3.1 min on 4 vCPUs (AMD EPYC).", "Together these used 3.8 vCPU-hours."]}}